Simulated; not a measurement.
{"formula": "Ti6Ga2C", "space_group": "P4/mmm", "property": "shifts of the vibrations at Γ with pressure", "method": {"name": "harmonic modes at Γ, from force constants by displacements in r²SCAN, in cells with 2% less and more volume, with the shape and atoms relaxed, in the same magnetic order", "program": "The DFT code, with our own scripts for the modes and their slopes", "known_error": "In our only test on a metal, Sb, the slope was nearly twice the measured one, while in 14 insulators without moments, half of 62 measured slopes, all under 10 cm⁻¹ per GPa, were met within 0.4."}, "notes": ["A Grüneisen parameter is −d ln ν/d ln V, and a slope is that times the frequency over the bulk modulus, both at zero pressure and 0 K.", "In our tests, two codes' Grüneisen parameters differed by up to 0.15 for lines above 170 cm⁻¹, and mostly by up to 0.4 for those from 90 to 150, and none under 90 was compared. For a line near 90 cm⁻¹ that pressure softens fast, they were −5.9 and −4.4.", "In our tests on 20 non-magnetic metals in r²SCAN, 1.5 times the k-points along each axis changed the highest line's Grüneisen parameter by 3% or less in 18, and by 10 and 14% in the other two.", "The k-points can move a metal's low modes far: in our tests a denser mesh raised one by half in one metal, and made a large imaginary one real in another.", "The remaining notes are on the crystal's structure and ground state.", "r²SCAN can give a metal moments that are too large, or that the real one lacks, and can choose the wrong order."], "caution": "Some of these results are doubtful; see the notes after them.", "structure": {"cell": {"a": 4.143, "c": 7.948}, "sites": [["Ti", "2e", 0, 0.5, 0.5], ["Ti", "2f", 0, 0.5, 0], ["Ti", "2g", 0, 0, 0.2652], ["Ga", "2h", 0.5, 0.5, 0.2514], ["C", "1a", 0, 0, 0]], "relaxed_in": "r²SCAN", "starting_structure": "a calculated one, made by putting other elements into a structure from the Materials Project or the Crystallography Open Database and relaxing it with the learned potential PET-OMat"}, "values": {"highest_mode_slope_cm-1_per_GPa": 7.1, "highest_mode_gruneisen_parameter": 1.38, "least_gruneisen_parameter_of_modes_from_50_cm-1": 0.9, "modes": [{"frequency_cm-1": 142, "symmetry": "Eg", "allowed_in": "Raman", "gruneisen_parameter": 1.4, "slope_cm-1_per_GPa": 1.5, "kinetic_energy_and_motion": "Ga 87%"}, {"frequency_cm-1": 165, "symmetry": "Eu", "allowed_in": "infrared", "gruneisen_parameter": 1.2, "slope_cm-1_per_GPa": 1.5, "kinetic_energy_and_motion": "Ti 93%"}, {"frequency_cm-1": 166, "symmetry": "B2u", "allowed_in": "neither Raman nor infrared", "gruneisen_parameter": 1.2, "slope_cm-1_per_GPa": 1.5, "kinetic_energy_and_motion": "Ti 100%"}, {"frequency_cm-1": 174, "symmetry": "Eu", "allowed_in": "infrared", "gruneisen_parameter": 1.79, "slope_cm-1_per_GPa": 2.3, "kinetic_energy_and_motion": "Ga 62%, Ti 38%"}, {"frequency_cm-1": 174, "symmetry": "A1g", "allowed_in": "Raman", "gruneisen_parameter": 1.73, "slope_cm-1_per_GPa": 2.2, "kinetic_energy_and_motion": "Ga 100%"}, {"frequency_cm-1": 185, "symmetry": "A2u", "allowed_in": "infrared", "gruneisen_parameter": 1.89, "slope_cm-1_per_GPa": 2.6, "kinetic_energy_and_motion": "Ga 59%, Ti 40%"}, {"frequency_cm-1": 196, "symmetry": "Eg", "allowed_in": "Raman", "gruneisen_parameter": 1.48, "slope_cm-1_per_GPa": 2.1, "kinetic_energy_and_motion": "Ti 87%"}, {"frequency_cm-1": 204, "symmetry": "A2u", "allowed_in": "infrared", "gruneisen_parameter": 1.24, "slope_cm-1_per_GPa": 1.9, "kinetic_energy_and_motion": "Ti 91%"}, {"frequency_cm-1": 227, "symmetry": "Eu", "allowed_in": "infrared", "gruneisen_parameter": 0.9, "slope_cm-1_per_GPa": 1.5, "kinetic_energy_and_motion": "Ti 92%"}, {"frequency_cm-1": 241, "symmetry": "B2u", "allowed_in": "neither Raman nor infrared", "gruneisen_parameter": 1.2, "slope_cm-1_per_GPa": 2.1, "kinetic_energy_and_motion": "Ti 100%"}, {"frequency_cm-1": 249, "symmetry": "Eu", "allowed_in": "infrared", "gruneisen_parameter": 1.41, "slope_cm-1_per_GPa": 2.6, "kinetic_energy_and_motion": "Ti 99%"}, {"frequency_cm-1": 261, "symmetry": "Eu", "allowed_in": "infrared", "gruneisen_parameter": 1.08, "slope_cm-1_per_GPa": 2.1, "kinetic_energy_and_motion": "Ti 93%"}, {"frequency_cm-1": 265, "symmetry": "A2u", "allowed_in": "infrared", "gruneisen_parameter": 1.35, "slope_cm-1_per_GPa": 2.6, "kinetic_energy_and_motion": "Ti 91%"}, {"frequency_cm-1": 282, "symmetry": "A1g", "allowed_in": "Raman", "gruneisen_parameter": 1.67, "slope_cm-1_per_GPa": 3.5, "kinetic_energy_and_motion": "Ti 100%"}, {"frequency_cm-1": 626, "symmetry": "A2u", "allowed_in": "infrared", "gruneisen_parameter": 1.02, "slope_cm-1_per_GPa": 4.7, "kinetic_energy_and_motion": "C 88%; stretches Ti–C"}, {"frequency_cm-1": 695, "symmetry": "Eu", "allowed_in": "infrared", "gruneisen_parameter": 1.38, "slope_cm-1_per_GPa": 7.1, "kinetic_energy_and_motion": "C 80%, Ti 20%; stretches Ti–C"}], "bulk_modulus_GPa": 136, "percent_change_of_axes_for_1_percent_of_volume": {"a": 0.3, "c": 0.4}}, "ground_state": {"method": "r²SCAN", "program": "dft", "energy_above_hull_meV_per_atom": 36, "magnetic_order": "antiferromagnetic"}, "notes_on_the_results": {"notes": ["If it's really a metal, free electrons largely hide the infrared lines.", "Its harmonic spectrum, by frozen waves, has a mode of 21i cm⁻¹ at M, so the crystal may distort at 0 K, and all of this is for the undistorted structure. r²SCAN can invent an imaginary mode in a magnetic metal: in our test it gave a stable ferromagnet (hcp Co) a large one, in two programs."]}, "run_times": {"this_property": ["r²SCAN relaxation in a fixed cell, 5 runs (9 atoms, 648 k-points, spin-polarised): from 20 s (1 step) to 33 s (4 steps) on 16 vCPUs (AMD EPYC), summing to 2.3 min.", "r²SCAN finite-difference Γ-point phonons with their ground state, 3 runs (9 atoms, 648 k-points, spin-polarised): 7.0 to 16 min each on 16 vCPUs, summing to 37 min.", "Together these used 10 vCPU-hours."]}}